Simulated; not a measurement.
{"formula": "KLuW2O8", "space_group": "C2/c", "property": "relaxed structure and ground state", "method": {"name": "optB86b-vdW", "program": "VASP 6.6.1", "in_general": "The crystal is relaxed with density functional theory in VASP, a plane-wave PAW code, using optB86b-vdW, a nonlocal van der Waals functional, with spin. DFT starts from a learned potential's guess (PET-MAD or PET-OMat) where that lies near the starting structure, and from the starting structure too where the guess goes far. A few collinear magnetic orders are tried wherever a moment survives, and the relaxation keeps the starting symmetry unless such an order lowers it. All this is at 0 K, for perfectly ordered crystals, without zero-point energy, spin–orbit coupling or a Hubbard U. VASP gives the energies, forces and stresses, and our own optimiser moves the atoms and the cell, with the stress corrected for the finite cutoff."}, "values": {"volume_Å3_per_atom": 12.9, "density_g_per_cm3": 7.61, "formation_energy_eV_per_atom": -2.712, "band_gap_eV": 3.49, "least_direct_gap_eV": 3.51, "magnetic_order": "none"}, "structure": {"cell": {"a": 10.632, "b": 10.261, "c": 7.488, "beta": 130.71}, "sites": [["K", "4e", 0, 0.2013, 0.25], ["Lu", "4e", 0, 0.7726, 0.25], ["W", "8f", 0.1979, 0.5004, 0.2347], ["O", "8f", 0.0222, 0.3899, 0.968], ["O", "8f", 0.1239, 0.0841, 0.6874], ["O", "8f", 0.1921, 0.4238, 0.4462], ["O", "8f", 0.2214, 0.1593, 0.1212]], "relaxed_in": "optB86b-vdW", "starting_structure": "a measured one from the Crystallography Open Database", "before_relaxation": {"space_group": "C2/c", "cell": {"a": 10.591, "b": 10.245, "c": 7.5, "beta": 130.73}, "sites": [["K", "4e", 0, 0.201, 0.25], ["Lu", "4e", 0, 0.7718, 0.25], ["W", "8f", 0.1971, 0.4999, 0.2356], ["O", "8f", 0.0233, 0.3894, 0.9686], ["O", "8f", 0.1266, 0.083, 0.6891], ["O", "8f", 0.1901, 0.4232, 0.4421], ["O", "8f", 0.2212, 0.1588, 0.1218]]}}, "measured": ["Measured at an unlisted temperature: a = 10.591 Å, b = 10.245 Å, c = 7.500 Å and β = 130.73° (Wang et al., Crystal Growth & Design, 2005; COD 4505086). The relaxed volume is 0.4% larger. In the measured cell, the relaxed fractional coordinates put every atom within 0.03 Å of its measured place."], "notes_on_the_results": {"notes": ["Relaxed KLuW₂O₈: space group C2/c, 24 atoms in the primitive cell, 12.90 Å³ per atom, 7.61 g/cm³", "Neighbours: K has 12 O at 2.76 to 3.37 Å [2 more O at 3.85 Å]. Lu has 8 O (6 at 2.22 to 2.28 and 2 at 2.71 Å). W has 6 O at 1.80 to 2.26 Å [WO₆ octahedron, uneven bonds, angles 73 to 104°]. O1 has 2 W at 1.97 and 2.10 Å, 1 Lu at 2.24 Å and 1 K at 2.98 Å. O2 has 1 W at 1.80 Å, 1 Lu at 2.22 Å and 2 K at 2.88 and 3.37 Å. O3 has 2 W at 1.81 and 2.26 Å (134° apart) and 2 K at 2.76 and 2.80 Å. O4 has 1 W at 1.83 Å, 2 Lu at 2.28 and 2.71 Å and 1 K at 3.10 Å. The shortest W–W distance is 3.28 Å, Lu–W 3.54 Å, K–W 3.65 Å and K–Lu 3.75 Å.", "Formation energy: −2.712 eV per atom, from bcc K (space group Im-3m), hcp Lu (space group P6_3/mmc), bcc W (space group Im-3m) and O₂ molecules.", "Magnetism: no moments survive from a start with parallel spins.", "Band gap (optB86b-vdW): 3.49 eV, indirect, from a point near k = (0.24, 0.41, −0.17) to a point near k = (0, 0.44, 0). At their nearest, the two edges' k-points lie 0.16 Å⁻¹ apart. The least direct gap is 3.51 eV, at a point near k = (0, 0.44, 0). Here k is in the reciprocal axes of the conventional cell."]}, "run_times": {"this_calculation": ["VASP, optB86b-vdW single point, 2 runs (24 atoms): 2.5 min (16 k-points, spin-polarised, light settings) and 9.7 min (4×4×4 k-mesh) on 32 vCPUs (AMD EPYC).", "The learned potential PET-OMat, finite-difference Hessian to precondition DFT's relaxation (24 atoms): 15 s on 4 vCPUs (AMD EPYC).", "VASP, optB86b-vdW relaxation (24 atoms, 16 k-points, 5 steps): 5.3 min on 32 vCPUs (Intel Xeon).", "VASP, optB86b-vdW single point with band energies (24 atoms, 3×3×3 k-mesh, bands at 117 k-points): 13 min on 32 vCPUs (AMD EPYC).", "Together these used 16 vCPU-hours."]}}